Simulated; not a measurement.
{"formula": "Y3Pd4Sn4", "space_group": "Immm", "property": "Mössbauer parameters", "of": {"nucleus": "119Sn"}, "method": {"name": "r²SCAN", "program": "dft", "known_error": "In our tests its isomer shifts missed 27 measured ones by 0.12 mm/s on average, and its splittings were typically a quarter off, and too large for tin(II)."}, "notes": ["The parameters are for atoms at rest. Velocities are for the γ ray of 23.87 keV. The splitting has the sign of eQVzz, for the excited level's tabulated quadrupole moment Q of −132 mb (Stone, IAEA, INDC(NDS)-0833, 2021). A site's number counts its element's sites in the structure's order.", "The isomer shift is against CaSnO₃ or SnO₂, from the density at the nucleus by a straight line that is fitted to the measured shifts of 27 sites. How well it ranks similar crystals hasn't been tested.", "Spin–orbit coupling is left out, which can move the gradients at and beside Sn. In our tests it moved some heavy elements' by next to nothing, and Bi's in Bi₂Se₃ by over half."], "caution": "The crystal's structure or ground state is in some doubt; see the notes after the results.", "structure": {"cell": {"a": 3.69, "b": 4.682, "c": 27.806}, "sites": [["Y", "2a", 0, 0, 0], ["Y", "4j", 0.5, 0, 0.3538], ["Pd", "4i", 0, 0, 0.2624], ["Pd", "4j", 0.5, 0, 0.0949], ["Sn", "4i", 0, 0, 0.4485], ["Sn", "4j", 0.5, 0, 0.1906]], "relaxed_in": "r²SCAN", "starting_structure": "a guess, made by putting other elements into a known structure and scaling its cell"}, "values": {"sites": {"Sn1": {"isomer_shift_mm_per_s": 1.78, "quadrupole_splitting_mm_per_s": 1.51, "Vzz_1e21_V_per_m2": -17.8, "asymmetry": 0.38, "Vzz_axis": "along b"}, "Sn2": {"isomer_shift_mm_per_s": 1.71, "quadrupole_splitting_mm_per_s": -1.34, "Vzz_1e21_V_per_m2": 16.2, "asymmetry": 0.15, "Vzz_axis": "along a"}}, "mean_isomer_shift_mm_per_s": 1.74}, "ground_state": {"method": "r²SCAN", "program": "dft", "energy_above_hull_meV_per_atom": 81, "magnetic_order": "none"}, "notes_on_the_results": {"notes": ["By Löwdin's projections, Sn1's valence shell holds 1.34 s and 3.04 p electrons, of which the p orbital along the axis of Vzz holds 1.15 electrons, and the two across it 0.94 each on average; Sn2's valence shell holds 1.36 s and 2.98 p electrons, of which the p orbital along the axis of Vzz holds 0.89 electrons, and the two across it 1.05 each on average. These counts move charge from anions to cations, so they compare only between sites with like neighbours, and to about 0.03 electron. In our tests such counts followed large changes of a gradient, but not always those of about 10%. In a few test crystals an s electron was worth about +3.6 mm/s of shift, and a p electron −0.4.", "The remaining notes are on the crystal's structure and ground state.", "The crystal's relaxation moved far from the starting structure."]}, "run_times": {"this_property": ["r²SCAN single point with electric field gradients (11 atoms, 880 k-points): 20 s on 16 vCPUs (AMD EPYC).", "r²SCAN single point with electric field gradients (11 atoms, 392 k-points): 50 s on 4 vCPUs (Intel Xeon).", "r²SCAN single point (11 atoms, 392 k-points): 79 s on 4 vCPUs (Intel Xeon).", "Together these used 14 vCPU-minutes."]}}